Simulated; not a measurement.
{"step": "Ni(CH2CHCH2)(Cp)* → Ni(Cp)* + CH2CHCH2*", "covered_by": "CH3*, 6 in the cell, or 5.7 a nm²", "abbreviations": {"Cp": "cyclopentadienyl, C5H5"}, "face": "δ-Ni₂Si(100)", "about": "Part of a network of reactions for the thermal atomic layer deposition of Ni2Si on itself. The slab was cut from the crystal at rev-vdW-DF2's lattice (a = 5.016, b = 3.715, c = 7.040 Å), and is 6.9 Å thick, with its lowest 44% of atoms held and Ni outermost. In rev-vdW-DF2 it had the lowest surface energy, by only 1 to 3%, of 57 endings of 9 low-index faces that aren't polar, each in its smallest cell, at chemical potentials midway between those of the film's equilibria with its two neighbouring solids. In rev-vdW-DF2's tests of this slab with Cl, CO and an adatom, a finer k-mesh than the energies' moved an energy of adsorption by up to 0.007 eV (0.5%), a wider cell (where the site was the same) by 0.009 eV (0.7%), and more held layers by 0.07 eV (5.0%), where the percentages are of those energies' mean size. The film is taken to be this form of the crystal, though it may grow in another, or be amorphous.", "method": "Plane-wave PAW DFT in our DFT code. rev-vdW-DF2 made the structures and vibrations, from starts that learned potentials proposed, and r²SCAN+rVV10, optB88-vdW and RPBE are single points on those structures. optB88-vdW is close kin to rev-vdW-DF2, so their agreement shows little. RPBE has no dispersion, so it binds large fragments too weakly, to the slab and to each other. A star marks what is adsorbed. Energies are electronic, with no zero-point energy unless they say so. PET-MAD ran with D3 dispersion. The slab is Ni48Si24, with its lowest 32 atoms held, in a cell of 1.05 nm² by 25 Å, with a dipole correction. Its k-mesh is 2×2 shifted for structures and 3×3 for energies, which are extrapolated from a Gaussian smearing of 0.2 eV. Each energy had a search for lower electronic states. rev-vdW-DF2's also tested for a magnet, and the other methods have spin only where it found one. In a bond or a structure the slab's atoms are marked (s) and the layer's (l), and z is from the slab's highest atom under the layer alone. Atoms count as bonded within 1.22 times the sum of their covalent radii plus 0.1 Å, and hollows of different stacking aren't told apart. Wavenumbers are with the slab held still, so by the reduced mass the stretch of a bond to one of its atoms is too low, by up to about half where that atom is much the lighter. The layer is held still too, so the stretch of a heavy atom's bond to one of its light atoms can be several times too low. The layer's copies are spectators, and whatever the equation names is added to them. Every structure has that same count, which stay whole on the slab but are arranged anew, and its energy is taken against the layer alone, as its own search arranged it, which needn't be the lowest way. What is added can squeeze the spectators into the rest of a small cell, which can cost more than on a wide face at this coverage. Only a metal atom that is added, bare or in a complex, may bond to spectators, and not if one of its ligands is their like. Any other bond to one counts as another species, and so as another step. Whether such a layer would form, or last at a process's temperature, isn't tested here. Each reactant and product is at its lowest found, in a cell of its own with the whole layer. But Ni(CH2CHCH2)(Cp)* was sought by landing the free molecule, so a lower form may lie behind a barrier. A path may pass through such a form, and the values still count from the given one.", "the_layer_alone_in_rev-vdW-DF2": {"copies_by_their_bonds": {"C to 1 Ni and 1 Si": 2, "C to 2 Ni; H to 1 Ni": 2, "C to 1 Ni and 1 Si; H to 1 Ni": 2}}, "search": "The learned potential PET-MAD began 32 scans, tried tops in 160 further arrangements of the spectators, and refined the lowest. DFT tried 2 of its lowest paths, and a lower one may exist. Moves between sites, of the spectators too, are taken to be faster than the step.", "known_errors": ["Against 15 barriers of small molecules on Ru, Rh, Ir and NiAl, derived from measurements (three are those of functionals that match molecular beams, one of them RPBE), the mean absolute error was 0.41 eV (46% of the mean size) in rev-vdW-DF2, 0.50 (55%) in r²SCAN+rVV10, 0.35 (39%) in optB88-vdW and 0.16 (18%) in RPBE. On average rev-vdW-DF2 put the 7 from the gas 0.56 eV (77%) too low, the 5 splittings on the surface 0.29 eV (31%) too low and the 3 recombinations 0.28 eV (22%) too high. In rev-vdW-DF2, 29 differences between them of over 0.2 eV (0.87 on average) were 58% off, and 86% had the right sign. So rev-vdW-DF2 missed our pass mark (0.2 eV and 25%, with differences under 50% off and 85% right in sign). RPBE met it. Trends between faces are barely tested. No measured case had a halogen, a precursor or a large ligand, or was on Mo or a silicide.", "In all 26 whole reactions that were checked against tabulated enthalpies (of metal halides, carbonyls and RuO₄), all four methods put the way from the gaseous precursor to the film too far uphill, by a mean 1.6 to 1.9 eV a molecule (47% to 57% of the mean size). Their spread doesn't show this error, and how it's shared among the steps is unknown.", "That check is of clean faces. Among spectators only two values were checked, water's binding among O on Ru and CO's barrier to burning among O on Rh (with 0.44 of a layer, against the measured 0.5), and the mean absolute error was 0.18 eV (20% of the mean size) in rev-vdW-DF2, 0.33 (37%) in r²SCAN+rVV10, 0.18 (21%) in optB88-vdW and 0.27 (30%) in RPBE. These are too few for a pass.", "A lower arrangement may exist. A fragment that is no step's reactant has seldom had such a start.", "Of 161 random states and tops on covered faces, a search twice as long from another seed found one lower by over 0.1 eV for 29 (18%), by 1.12 eV at most, and only a higher one for 25. It found one for 1 of the 2 that had none.", "In 14 random cases with no spin in the narrower cells, VASP's r²SCAN+rVV10 gave the saddles' heights over their two ends within 0.008 eV of this program's on average (1.0% of their mean size), and 0.04 eV at worst."], "outcome": "The top is a saddle that was converged on DFT's forces, with a negative curvature along its mode. DFT relaxations from its two sides gave the structures before and after it. Those could stop at 0.05 eV/Å, so either may be a shelf and no true minimum.", "top_above_the_reactants_eV": {"covered": {"rev-vdW-DF2": 1.31, "r²SCAN+rVV10": 1.48, "optB88-vdW": 1.19, "RPBE": 2.08, "range": "0.89 eV, 59% of their mean size (0.29 eV without RPBE)"}, "clean": {"rev-vdW-DF2": 0.18, "r²SCAN+rVV10": 0.22, "optB88-vdW": 0.14, "RPBE": 0.14}}, "top_above_the_free_molecule_eV": {"covered": {"rev-vdW-DF2": 0.67, "r²SCAN+rVV10": 0.69, "optB88-vdW": 0.32, "RPBE": 2.74, "range": "2.42 eV, 219% of their mean size (0.37 eV without RPBE)", "signs": "agree"}, "clean": {"rev-vdW-DF2": -3.07, "r²SCAN+rVV10": -3.35, "optB88-vdW": -2.96, "RPBE": -1.15}}, "rise_of_the_top_from_the_clean_face_eV": {"rev-vdW-DF2": 3.74, "r²SCAN+rVV10": 4.04, "optB88-vdW": 3.28, "RPBE": 3.89, "range": "0.76 eV, 20% of their mean size (0.76 eV without RPBE)", "signs": "agree"}, "rates": {"about": "By transition-state theory, at kT/h over the highest in free energy of the top and the two sides, with no tunnelling, diffusion or count of equivalent paths. Where two fragments meet, a constant is per site, and is to be multiplied by both coverages. The adsorbate's atoms vibrate harmonically on a rigid slab, with imaginary modes and those under 50 cm⁻¹ raised to that, which understates the entropy of what is loosely bound. They leave out the layer's own vibrations and the entropy of its arrangements. The products apart have no energy here, so no rise to them is counted.", "°C": [200, 300, 400], "forward": {"rev-vdW-DF2_zero_point_change_to_the_top_eV": -0.05, "rev-vdW-DF2_prefactor_over_the_top_at_300_°C_per_s": "1.5e+12", "log10_rate_constant_per_s": {"rev-vdW-DF2": [-1.3, 1.1, 2.8], "r²SCAN+rVV10": [-3.1, -0.4, 1.5], "optB88-vdW": [0.0, 2.2, 3.7], "RPBE": [-9.5, -5.6, -2.9], "range": [9.5, 7.8, 6.6], "range_without_RPBE": [3.1, 2.6, 2.2]}}, "from_the_gas": {"about": "Of an ideal gas that is trapped at every collision, and then either leaves or takes this step, on 15 sites a nm². It assumes a free way to where the path begins, which may be a ready hole in the layer, so the real chance may be orders of magnitude lower.", "collisions_per_site_and_s_at_10_Pa": [6300.0, 5700.0, 5300.0], "log10_chance_per_collision_if_the_way_in_is_free": {"rev-vdW-DF2": [-12.6, -11.2, -10.2], "r²SCAN+rVV10": [-12.8, -11.4, -10.4], "optB88-vdW": [-8.9, -8.1, -7.6], "RPBE": [-34.7, -29.4, -25.7], "range": [25.8, 21.3, 18.1], "range_without_RPBE": [3.9, 3.3, 2.8]}}}, "in_rev-vdW-DF2": {"apart": {"Ni(CH2CHCH2)(Cp)*": "C to 1 Ni (×2)"}, "along_the_path": {"before": {"eV_against_the_top_on_the_structures_mesh": -0.37, "parting_Ni1–C2_Å": 1.98, "bonded": "Ni to 3 Ni and 1 Si; C to 1 Ni (×2)"}, "top": {"eV_against_the_top_on_the_structures_mesh": 0.0, "parting_Ni1–C2_Å": 2.16, "bonded": "Ni to 3 Ni and 2 Si; C to 1 Ni (×2)"}, "after": {"eV_against_the_top_on_the_structures_mesh": -1.01, "parting_Ni1–C2_Å": 4.2, "bonded": "Ni to 4 Ni and 2 Si; C to 1 Ni (×3)"}}, "at_the_top": {"bonds_to_the_slab_Å": {"Ni1–Si(s)": [2.37, 2.52], "Ni1–Ni(s)": [2.48, 2.62, 2.62], "C5–Ni(s)": [2.02], "C7–Ni(s)": [2.13]}, "own_bonds_Å": {"Ni1–C2": 2.16, "C2–C5": 1.44, "C5–C7": 1.4, "C10–C12": 1.39, "Ni1–C14": 2.11, "C12–C14": 1.45, "C14–C16": 1.44, "C10–C18": 1.43, "C16–C18": 1.39}, "bader_charge_e": -0.27, "bader_charges_e": {"Ni1": 0.21, "C2": -0.17, "C5": -0.09, "C7": -0.12, "C10": -0.06, "C12": -0.08, "C14": -0.19, "C16": -0.07, "C18": -0.06}, "work_function_eV": {"the_layer_alone": 3.9, "with_it": 4.78}, "wavenumbers_cm-1": "97i 52 70 96 101 135 138 149 177 190 223 264 280 284 427 464 570 573 612 686 698 710 722 792 802 829 863 871 901 941 947 975 1000 1006 1019 1051 1111 1149 1215 1237 1280 1312 1368 1394 1400 1458 1479 2925 3043 3057 3072 3085 3107 3119 3130 3138 3208", "to_the_nearest_spectators_Å": ["H15–H(l) 1.84", "H6–H(l) 1.92", "H8–H(l) 2.27"], "structure_Å": "Ni1 0.00 0.00 0.90; C2 0.72 1.58 2.18; H3 0.46 0.81 2.92; H4 1.79 1.79 2.15; C5 -0.13 2.74 2.14; H6 0.29 3.73 2.33; C7 -1.50 2.60 1.93; H8 -2.16 3.45 1.99; H9 -1.95 1.61 2.05; C10 -0.35 -0.74 4.57; H11 -0.39 -0.30 5.56; C12 -1.27 -0.55 3.56; H13 -2.17 0.05 3.63; C14 -0.81 -1.27 2.38; H15 -1.47 -1.66 1.60; C16 0.37 -1.99 2.79; H17 0.91 -2.70 2.17; C18 0.67 -1.64 4.10; H19 1.53 -1.98 4.68; Ni(s) 0.45 0.60 -1.46; Si(s) -1.74 0.89 -0.69; Si(s) 0.93 -1.55 -0.63; Ni(s) -0.34 2.48 0.15; Ni(s) 2.48 0.03 0.07; H(l) -3.12 -0.94 1.98; H(l) 1.40 4.68 1.09; H(l) -4.25 2.61 1.70"}}, "notes": ["Ni(CH2CHCH2)(Cp)* is bound differently on the clean face (Ni to 3 Ni and 2 Si; C to 2 Ni; C to 1 Ni (×5)), so the two faces' values are of unlike states.", "On the clean face, the saddle's mode hardly changes the reacting Ni–C distance, so it's mainly another motion, such as a turn, a slide or an approach to the slab.", "In RPBE the reactant lies above the free molecule at this structure, so barriers and rates from that state mean little there."], "doubts": ["Some of these results are doubtful; see the notes after them."], "notes_on_the_results": {"doubts": ["Ni(CH2CHCH2)(Cp)* on the clean face has a ring that lies on the slab, and holds its Ni by only one carbon, so it's well on the way to splitting."]}, "run_times": ["a search for a fragment's layers with the learned potential PET-MAD (128 atoms): 4,449 s on 16 vCPUs (AMD EPYC).", "anneals by molecular dynamics, and relaxations with a learned potential, and not DFT (96 atoms): 133 s on one shared H100.", "relaxations with a learned potential, and not DFT (96 atoms): 2 s on one shared H100.", "rev-vdW-DF2 relaxation of a slab in our DFT code, 5 runs (96 atoms): 64 to 767 s each on 16 vCPUs (AMD EPYC, Intel Xeon).", "rev-vdW-DF2 single point on a slab in our DFT code, with a search for lower electronic states, 4 runs (96 to 115 atoms): 44 to 953 s each on 16 vCPUs (AMD EPYC, Intel Xeon).", "a search for a fragment's poses with the learned potential PET-MAD (91 atoms): 1,487 s on 16 vCPUs (AMD EPYC).", "a search for a step's saddles with the learned potential PET-MAD, 2 runs (91 to 115 atoms): 1,648 to 5,282 s each on 16 vCPUs (AMD EPYC, Intel Xeon).", "a search for a fragment's poses among spectators with the learned potential PET-MAD (115 atoms): 1,811 s on 16 vCPUs (Intel Xeon).", "rev-vdW-DF2 search for a saddle and its ends in our DFT code, with the learned potential PET-MAD choosing the steps (115 atoms): 879 s on 16 vCPUs (AMD EPYC).", "r²SCAN+rVV10 single point on a slab in our DFT code, with a search for lower electronic states, 2 runs (96 to 115 atoms): 312 to 370 s each on 16 vCPUs (Intel Xeon).", "optB88-vdW single point on a slab in our DFT code, with a search for lower electronic states, 2 runs (96 to 115 atoms): 45 to 87 s each on 16 vCPUs (AMD EPYC, Intel Xeon).", "RPBE single point on a slab in our DFT code, with a search for lower electronic states, 2 runs (96 to 115 atoms): 94 to 131 s each on 16 vCPUs (Intel Xeon).", "rev-vdW-DF2 force constants of an adsorbate by finite differences in our DFT code, 4 runs (115 atoms): 444 to 1,419 s each on 16 vCPUs (AMD EPYC, Intel Xeon)."]}